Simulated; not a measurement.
{"formula": "Sr3Cu2Cd2As4", "space_group": "P-3m1", "property": "refractive index and optical absorption", "method": {"name": "r²SCAN by independent particles, moved to HSE06's gap, without excitons, local fields, phonons or spin–orbit coupling", "program": "dft", "known_error": "In our tests on 54 crystals with direct gaps over 1.2 eV, it missed the refractive index measured below the gap by 3% on average, while Abbe numbers were about a quarter too high, and absorption near the edge was often only half the measured."}, "notes": ["The onsets share the error of HSE06's gap. In our tests on 80 compounds of Cu or Ag, HSE06 missed the measured gap by 0.35 eV on average, and was usually too narrow."], "caution": "Some of these results are doubtful; see the notes after them.", "values": {"refractive_index_at_long_wavelengths": 3.29, "electronic_permittivity": 10.9, "refractive_index_at_589_nm": 3.87, "refractive_index_at_589_nm_by_polarisation": {"across c": 3.89, "along c": 3.83}, "birefringence_at_long_wavelengths": 0.301, "birefringence_at_589_nm": 0.051, "abbe_number": null, "onset_of_direct_absorption_at_1_per_μm_eV": 0.88, "onset_above_band_gap_eV": 0.06, "onset_of_direct_absorption_at_10_per_μm_eV": 2.33, "direct_absorption_at_589_nm_per_μm": 8.0, "efficiency_of_an_ideal_solar_cell_0.5_μm_thick_by_direct_absorption_percent": 24.2}, "structure": {"cell": {"a": 4.347, "c": 16.021}, "sites": [["Sr", "1a", 0, 0, 0], ["Sr", "2c", 0, 0, 0.2631], ["Cu", "2d", "1/3", "2/3", 0.1326], ["Cd", "2d", "1/3", "2/3", 0.5609], ["As", "2d", "1/3", "2/3", 0.3819], ["As", "2d", "1/3", "2/3", 0.8684]], "relaxed_in": "r²SCAN", "starting_structure": "a calculated one, made by putting other elements into a structure from the Materials Project or the Crystallography Open Database and relaxing it with the learned potential PET-OMat"}, "ground_state": {"method": "r²SCAN", "program": "dft", "energy_above_hull_meV_per_atom": 13, "magnetic_order": "none"}, "notes_on_the_results": {"notes": ["Every transition is moved up by 0.32 eV, which makes the least direct gap 0.82 eV, as in HSE06. That is also its band gap.", "The transition across r²SCAN's least direct gap, at Γ, is allowed: its Kane energy 2|p|²/m is 5.28 eV, as a mean over polarisations (7.9 across c and 0.00 along c). That is summed over the 2 transitions within about 0.03 eV of the lowest.", "Some polarisation reaches 1 per μm at 0.85 eV, and at 1.91 eV all of them do, a spread of 1.06 eV. By axis, it is first reached at 0.85 eV across c and 1.91 eV along c.", "Up to 8 eV, the mean ε₂, smoothed by 0.1 eV, has peaks of 18 at 2.9 eV and 13 at 4.0 eV.", "Light of 589 nm lies above the direct gap, so the index there is the real part of a complex one, which we haven't tested and which can change fast with the wavelength. The mean index rises by 0.8293 from 656 to 486 nm, for an Abbe number of 3.5, which doesn't count, since the crystal absorbs at or near those wavelengths.", "Sunlight (AM1.5G) offers 53.0 mA/cm² above the band gap of 0.82 eV, of which a film 500 nm thick on a mirror, with no reflection at its front, absorbs 48.9. With only the radiative loss of a perfect absorber with that gap, a film's efficiency would be 24.2%.", "The remaining notes are on the crystal's structure and ground state.", "At its size, the gap in r²SCAN is typically 20 to 40% too narrow, by our tests, and can be under half the real one."]}, "run_times": {"this_property": ["HSE06 single point (11 atoms, 72 k-points): 46 s on 16 vCPUs (Intel Xeon).", "r²SCAN single point with independent-particle optics (11 atoms, 144 k-points, 148 bands, k·p interpolation between the k-points): 1.8 min on 4 vCPUs (Intel Xeon).", "r²SCAN single point with independent-particle optics (11 atoms, 144 k-points, 1 k-point for the optics, 32 empty bands): 41 s on 4 vCPUs (Intel Xeon).", "Together these used 22 vCPU-minutes."]}}